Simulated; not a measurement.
{"formula": "BaMg3TiN4", "space_group": "Cm", "property": "point defect", "of": {"defect": "K on Ba's site"}, "method": {"name": "HSE06 supercell at one k-point, with the atoms held where r²SCAN left them after a search in PBEsol, and corrected for its size", "program": "VASP 6.6.1, with our DFT code for the band gap and the permittivities, and pydefect 0.10.1 for the correction", "known_error": "Only two deep acceptors' levels were checked, which were 0.06 and 0.13 eV deeper than measured; it binds localised holes less deeply than our study in r²SCAN, by up to 2 eV in the widest gaps."}, "notes": ["Charges from +1 to −1 were calculated, in a supercell of 72 atoms whose images lie 11.0 Å apart. There, at one mean-value k-point, away from Γ, VASP relaxed eight defect structures with PBEsol, and then, with r²SCAN, the best at each charge that the defect held. A relaxation stops, often at its first step in the second functional, once it is predicted to gain under 4 meV more in the first or 8 meV in the second, and that gain is counted. One that runs out of steps may have up to 50 meV left. The size correction (after Kumagai and Oba) uses a static permittivity of 14.8 to 17.2 by axis.", "Only the nearest neighbours are listed, so longer bonds may be left out.", "The remaining notes are on the crystal's structure and ground state.", "The gap in r²SCAN is typically 20 to 30% too narrow, by our tests."], "caution": "Some of these results are doubtful; see the notes after them.", "structure": {"cell": {"a": 11.807, "b": 3.516, "c": 8.434, "beta": 134.28}, "sites": [["Ba", "2a", 0, 0, 0], ["Mg", "2a", 0.1848, 0, 0.5553], ["Mg", "2a", 0.3748, 0, 0.1948], ["Mg", "2a", 0.651, 0, 0.8303], ["Ti", "2a", 0.8204, 0, 0.4572], ["N", "2a", 0.2541, 0, 0.8546], ["N", "2a", 0.4044, 0, 0.6183], ["N", "2a", 0.62, 0, 0.3696], ["N", "2a", 0.7781, 0, 0.1967]], "relaxed_in": "r²SCAN", "starting_structure": "a calculated one, made by putting other elements into a structure from the Materials Project or the Crystallography Open Database and relaxing it with the learned potential PET-OMat"}, "values": {"host_band_gap_eV": 3.33, "stable_charges": [0, -1], "further_charges_may_be_stable": true, "transition_levels": [{"charges": "0/-1", "above_valence_band_eV": 0.58, "below_conduction_band_eV": 2.75}]}, "ground_state": {"method": "r²SCAN", "program": "our DFT code", "energy_above_hull_meV_per_atom": 0, "magnetic_order": "none"}, "notes_on_the_results": {"notes": ["VASP then ran HSE06 on two of the defect's structures and on the perfect cell, with the atoms held. Those are the states that were stable in r²SCAN or might become so, and the hybrid hasn't tested any other charge. The valence-band top is the perfect cell's highest level, moved by r²SCAN's step from its k-point to the true top, and the gap of 3.3 eV is HSE06's by our DFT code.", "As the Fermi level rises through the gap, the defect's charge goes from 0 to −1. (0/−1) lies 0.58 eV above the valence-band top and 2.75 eV below the conduction-band bottom. No positive state was found to be stable in the gap (but no starting structure put a second hole into the first one's distortion).", "Counting from the valence-band top, the study from r²SCAN's energies, in the same gap, has (0/−1) at 0.58 eV. That study's energy at a charge of 0 isn't plain r²SCAN's, whose self-interaction tends to spread a carrier. The trapped hole's energy is taken from its orbital, as calculated in the same structure without that carrier.", "At a charge of −1, it has 8 N at 2.95 to 3.12 Å, 9 Mg at 3.30 to 3.51 Å, 3 Ti at 3.42 Å and 2 Ba at 3.43 Å, where Ba had 8 N at 2.84 to 3.11 Å, 9 Mg at 3.29 to 3.53 Å, 3 Ti at 3.45 Å and 2 Ba at 3.52 Å. At a charge of 0, with one unpaired electron and 69% of the atoms' spin on one N, it has 8 N at 2.94 to 3.13 Å, 9 Mg at 3.34 to 3.50 Å, 3 Ti at 3.39 to 3.43 Å and 2 Ba at 3.42 to 3.50 Å, where Ba had 8 N at 2.84 to 3.11 Å, 9 Mg at 3.29 to 3.53 Å, 3 Ti at 3.45 Å and 2 Ba at 3.52 Å.", "With self-interaction taken out, the study in r²SCAN traps a hole 0.58 eV from the valence-band top, at a charge of 0. Methods can differ by half an eV or more on such a carrier, even on one structure.", "HSE06 often makes so wide a gap too narrow, by a few tenths of an eV or, in the widest, by over 2 eV, so levels may lie further from one edge or both than is given, and one just inside the true gap may be missed."]}, "run_times": {"this_property": ["Our DFT code, r²SCAN single point (9 atoms, 81 k-points): 16 s on 4 vCPUs (Intel Xeon).", "Our DFT code, HSE06 single point with band energies (9 atoms, 81 k-points, bands at 8 k-points): 83 s on 16 vCPUs (AMD EPYC).", "Our DFT code, r²SCAN single point with band energies (9 atoms, 192 k-points, bands at 4 k-points): 18 s on 4 vCPUs (Intel Xeon).", "Our DFT code, r²SCAN DFPT Γ-point phonons, permittivity and Born charges with their ground state (9 atoms, 144 k-points, further k-points of its own for the field's response): 22 s on 16 vCPUs (AMD EPYC).", "pydefect, finite-size charge corrections, 14 runs: 2 to 4 s each on 4 vCPUs, summing to 38 s.", "Its runs, timed or not, include those on the perfect crystal, and the semilocal search for the defect's structures."]}}